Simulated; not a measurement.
{"formula": "IrSbAs", "space_group": "P2_1/c", "property": "point defect", "of": {"defect": "Ir vacancy"}, "method": {"name": "HSE06 supercell at one k-point, with the atoms held where r²SCAN left them after a search in PBEsol, and corrected for its size", "program": "VASP 6.6.1, with our DFT code for the band gap and the permittivities, and pydefect 0.10.1 for the correction"}, "notes": ["Charges from +3 to −3 were calculated, in a supercell of 48 atoms whose images lie 9.5 Å apart. There, at one mean-value k-point, away from Γ, VASP relaxed 18 defect structures with PBEsol, and then, with r²SCAN, the best at each charge that the defect held. A relaxation stops, often at its first step in the second functional, once it is predicted to gain under 4 meV more in the first or 8 meV in the second, and that gain is counted. One that runs out of steps may have up to 50 meV left. The size correction (after Kumagai and Oba) uses a static permittivity of 26 to 28 by axis."], "caution": "Some of these results are doubtful; see the notes after them.", "structure": {"cell": {"a": 6.383, "b": 6.344, "c": 6.442, "beta": 113.64}, "sites": [["Ir", "4e", 0.2153, 0.008, 0.204], ["Sb", "4e", 0.3459, 0.6276, 0.1301], ["As", "4e", 0.1524, 0.136, 0.8226]], "relaxed_in": "r²SCAN", "starting_structure": "a calculated one from the Alexandria database"}, "values": {"host_band_gap_eV": 1.27, "further_charges_may_be_stable": true}, "ground_state": {"method": "r²SCAN", "program": "our DFT code", "energy_above_hull_meV_per_atom": 0, "magnetic_order": "none"}, "notes_on_the_results": {"notes": ["VASP then ran HSE06 on five of the defect's structures and on the perfect cell, with the atoms held. Those are the states that were stable in r²SCAN or might become so, and the hybrid hasn't tested any other charge. The valence-band top is the perfect cell's highest level, moved by r²SCAN's step from its k-point to the true top, and the gap of 1.3 eV is HSE06's by our DFT code. These values leave out spin–orbit coupling, which narrows the ground state's gap by 0.05 eV.", "A carrier that is widely spread in r²SCAN isn't shown to be localised in the hybrid. In so small a cell its exchange with itself and the size correction then make its level too deep, so that isn't settled.", "A charge of −3 isn't counted, since its last carriers may belong to the host, and stay near the defect only in so small a cell. But it may be a real state of the defect.", "As the Fermi level rises through the gap, the defect's charge seems to go from +1 to 0, then −1, then −2, then −3. (+1/0) lies 0.47 eV above the valence-band top and 0.81 eV below the conduction-band bottom. (0/−1) lies 0.59 eV above the valence-band top and 0.68 eV below the conduction-band bottom. (−1/−2) isn't settled, and came out 0.83 eV above the valence-band top and 0.44 eV below the conduction-band bottom. (−2/−3) isn't settled, and came out 1.05 eV above the valence-band top and 0.23 eV below the conduction-band bottom.", "Counting from the valence-band top, the study from r²SCAN's energies, in the same gap, has (0/−1) at 0.61 eV; (−1/−2) at 0.97 eV.", "At a charge of +1, its 3 nearest As (at first 2.46 Å away) move about 0.05 Å inwards, its 3 nearest Sb (at first 2.67 Å away) move by under 0.05 Å on average, and its nearest Ir (at first 2.95 Å away) moves by under 0.05 Å on average. At a charge of 0, with one unpaired electron and 38% of the atoms' spin on one As and two Sb, its 3 nearest As (at first 2.46 Å away) move about 0.05 Å inwards, its 3 nearest Sb (at first 2.67 Å away) move about 0.05 Å inwards, and its nearest Ir (at first 2.95 Å away) moves by under 0.05 Å on average. At a charge of −1, its 3 nearest As (at first 2.46 Å away) move by up to 0.2 Å inwards, its 3 nearest Sb (at first 2.67 Å away) move about 0.1 Å inwards, and its nearest Ir (at first 2.95 Å away) moves about 0.05 Å inwards. At a charge of −2, with one unpaired electron and 44% of the atoms' spin on one Sb, one Ir and one As, its 3 nearest As (at first 2.46 Å away) move about 0.1 Å inwards, its 3 nearest Sb (at first 2.67 Å away) move about 0.1 Å inwards, and its nearest Ir (at first 2.95 Å away) moves by under 0.05 Å on average. At a charge of −3, its 3 nearest As (at first 2.46 Å away) move about 0.1 Å inwards, its 3 nearest Sb (at first 2.67 Å away) move about 0.1 Å inwards, and its nearest Ir (at first 2.95 Å away) moves by under 0.05 Å on average.", "This method has missed carriers that trap themselves on low-spin Co in its oxides, so it may miss one on Ir here, and a level near a band edge may in truth be deeper. That near the conduction-band bottom, and at so high a charge, (−2/−3) may not lie in the gap at all, given the error of the correction for the cell's size.", "The study in r²SCAN has these doubts, which the hybrid hasn't tested. Two or more of the vacancy's holes can bond the anions around it in many ways, and the search began from few of those. In our tests on cations' vacancies a wider one lowered some states by over 1 eV, and changed the stable charges of 25 of 38, mostly by adding a positive one low in the gap. So at the charges that hold that many holes the energy may be too high, and a stable charge or a level may be missing or wrong.", "In r²SCAN another spin lay about as low at a charge of −1. The hybrid wasn't run with that spin, so such a charge may be more stable than it seems here.", "The charge 0 is stable by only 0.06 eV, which is within this method's error, so it may not be stable at all.", "The remaining notes are on the crystal's structure and ground state.", "Without spin–orbit coupling, a narrow gap in r²SCAN of a compound of Sb, Te, Hg or Tl can be too wide as well as too narrow."], "on_the_method": {"known_error": "This sort of defect wasn't checked systematically, but donors' levels deeper than 0.1 eV were 0.3 eV from measured ones on average, and anion vacancies' 0.5 eV."}}, "run_times": {"this_property": ["Our DFT code, r²SCAN single point (12 atoms, 40 k-points): 13 s on 4 vCPUs (AMD EPYC).", "Our DFT code, HSE06 single point with band energies (12 atoms, 72 k-points, bands at 5 k-points): 4.0 min on 16 vCPUs (AMD EPYC).", "Our DFT code, r²SCAN single point with band energies (12 atoms, 80 k-points, bands at 4 k-points): 13 s on 4 vCPUs (AMD EPYC).", "Our DFT code, r²SCAN DFPT Γ-point phonons, permittivity and Born charges with their ground state (12 atoms, 96 k-points, 490-point k-mesh for the density and further k-points of its own for the field's response): 3.8 min on 16 vCPUs (AMD EPYC).", "pydefect, finite-size charge corrections, 25 runs: 2 to 4 s each on 4 vCPUs, summing to 56 s.", "Its runs, timed or not, include those on the perfect crystal, and the semilocal search for the defect's structures."]}}